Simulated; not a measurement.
{"formula": "CrSnSe3", "space_group": "R-3", "property": "orbital make-up of the electronic states", "method": {"name": "r²SCAN, with Löwdin's projections of the states", "program": "our DFT code", "known_error": "In our tests on 61 crystals, our DFT code and VASP agreed within 0.05 eV on a centre and 1 point on a share nine times in ten, but another choice of orbitals often changes a share by 10 to 60% of itself, and typically moves a centre by 0.1 eV, or by 0.3 for an early metal's d and 0.7 for a metal's p."}, "notes": ["Our DFT code projects the states on free atoms' orbitals, made orthogonal by Löwdin's method, and our own script averages over energy, so counts and shares are approximate.", "A shell's centre is the mean energy of the middle 80% of its filled states, over all its element's atoms, and its marks are the means around their 10% and 90% points. Its count includes its share of the bonds, so a formally empty shell has one too.", "Energies are from the Fermi level, and states are counted down to −17 eV. A shell may have gaps between its marks, so its centre is a mean and needn't be a level. Weight in a distant band can pull a mark far out, and the centre too.", "Densities of states are of both spins, and are converged to about 5%, except beside narrow peaks and in dips. Those at the Fermi level are averaged over about 0.1 eV, so beside a steep edge they take in its tail.", "The rest of the states lies in shells that aren't named, such as most elements' outer s, or in no orbital, as between the atoms. Most metals' empty p shells aren't projected on, so their neighbours' counts and shares take in part of that weight.", "These states are calculated without spin–orbit coupling, which would split Se 4p and Sn 5p.", "The remaining notes are on the crystal's structure and ground state.", "Without a U, r²SCAN can turn an insulating sulfide or selenide with moments into a metal, as r²SCAN did GaV₄S₈ in our tests, though most such metals had no gap in HSE06 either.", "r²SCAN can give a metal moments that are too large, or that the real one lacks, and can choose the wrong order."], "values": {"filled_shells": {"Cr 3d": {"electrons_per_atom": 4.8, "centre_eV": -2.55, "lower_mark_eV": -5.0, "upper_mark_eV": -1.2}, "Sn 5s": {"electrons_per_atom": 1.7, "centre_eV": -6.51, "lower_mark_eV": -10.5, "upper_mark_eV": -0.8}, "Sn 5p": {"electrons_per_atom": 1.8, "centre_eV": null, "lower_mark_eV": null, "upper_mark_eV": -1.7}, "Se 4p": {"electrons_per_atom": 4.5, "centre_eV": -3.2, "lower_mark_eV": -5.8, "upper_mark_eV": -1.3}}, "states_at_the_fermi_level_per_eV_per_atom": 0.39, "mean_states_per_eV_per_atom_in_ranges_from_the_fermi_level": {"−1.5 to 0 eV": 0.38, "−0.3 to 0 eV": 0.39, "0 to 0.3 eV": 0.38, "0 to 1.5 eV": 0.3}, "shares_at_the_fermi_level_percent": {"Se 4p": 55, "Cr 3d": 19, "Sn 5s": 18, "Sn 5p": 3, "the rest": 5}, "states_at_the_fermi_level_per_eV_per_atom_of_its_element": {"Cr 3d": 0.37, "Sn 5s": 0.35, "Sn 5p": 0.05, "Se 4p": 0.36}}, "structure": {"cell": {"a": 6.661, "c": 18.547}, "sites": [["Cr", "6c", 0, 0, 0.1591], ["Sn", "6c", 0, 0, 0.3623], ["Se", "18f", 0.0177, 0.386, 0.4232]], "relaxed_in": "r²SCAN", "starting_structure": "a calculated one from the Alexandria database"}, "ground_state": {"method": "r²SCAN", "program": "our DFT code", "energy_above_hull_meV_per_atom": 87, "magnetic_order": "ferromagnetic"}, "notes_on_the_results": {"notes": ["Part of Sn 5p lies far down, among the s bands, which pull its lower mark down to −13.5 eV, and can pull its centre too, which comes out at −5.13 eV, so neither is given as a value.", "Within 1.5 eV of the Fermi level the density of states, per eV and atom and averaged over about 0.1 eV, is highest (1.00) at the lower end of that range. Within 1.5 eV of the Fermi level it is lowest (0.096) at −0.65 eV."]}, "run_times": {"this_property": ["Our DFT code, r²SCAN single point with density of states (10 atoms, 7×7×7 k-mesh, 12×12×12 k-mesh for the density of states, spin-polarised): 86 s on 16 vCPUs (Intel Xeon)."]}}